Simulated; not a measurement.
{"formula": "Na5Pr4Si4O16F", "space_group": "I-4", "property": "orbital make-up of the electronic states", "method": {"name": "r²SCAN, with Löwdin's projections of the states", "program": "our DFT code", "known_error": "In our tests on 61 crystals, our DFT code and VASP agreed within 0.05 eV on a centre and 1 point on a share nine times in ten, but another choice of orbitals often changes a share by 10 to 60% of itself, and typically moves a centre by 0.1 eV, or by 0.3 for an early metal's d and 0.7 for a metal's p."}, "notes": ["Our DFT code projects the states on free atoms' orbitals, made orthogonal by Löwdin's method, and our own script averages over energy, so counts and shares are approximate.", "A shell's centre is the mean energy of the middle 80% of its filled states, over all its element's atoms, and its marks are the means around their 10% and 90% points. Its count includes its share of the bonds, so a formally empty shell has one too.", "What a shell has below the lowest energy that is counted, as in the 2s bands of N, O and F, is left out, so its count can be short.", "Energies are from the valence-band top, and states are counted down to −12 eV. A shell may have gaps between its marks, so its centre is a mean and needn't be a level. Weight in a distant band can pull a mark far out, and the centre too.", "The shares of the highest filled and the lowest empty state are means over any states that are degenerate with them. Those within 0.3 eV can differ, since a flatter band nearby can outweigh that state.", "The d shell of Pr is wide enough to take in part of the neighbours' states, so its weight in the filled states can be too high.", "The remaining notes are on the crystal's structure and ground state.", "Pr is calculated as trivalent, with its 4f electrons held in the core, so their moment and levels are left out. Its PAW file is pslibrary's, regenerated with an added f projector that was set by agreement with VASP.", "Pr's filled 4f level can really lie above the anions' bands, and narrow the gap greatly.", "The gap in r²SCAN is usually too narrow, unless a real 4f level lies inside it."], "caution": "Some of these results are doubtful; see the notes after them.", "values": {"filled_shells": {"Pr 5d": {"electrons_per_atom": 1.2, "centre_eV": -2.55, "lower_mark_eV": -4.5, "upper_mark_eV": -0.7}, "Si 3p": {"electrons_per_atom": 0.9, "centre_eV": -3.42, "lower_mark_eV": -4.0, "upper_mark_eV": -2.2}, "O 2p": {"electrons_per_atom": 5.1, "centre_eV": -1.83, "lower_mark_eV": -4.2, "upper_mark_eV": -0.3}, "F 2p": {"electrons_per_atom": 5.6, "centre_eV": -3.16, "lower_mark_eV": -4.0, "upper_mark_eV": -1.8}}, "shares_within_0.3_eV_of_the_valence_band_top_percent": {"O 2p": 96, "Pr 5d": 1, "the rest": 2}, "shares_within_0.3_eV_of_the_conduction_band_bottom_percent": {"Pr 5d": 6, "O 2p": 3, "Si 3p": 1, "the rest": 90}, "shares_of_the_highest_filled_state_percent": {"O 2p": 96, "Pr 5d": 2, "the rest": 2}, "shares_of_the_lowest_empty_state_percent": {"Pr 5d": 5, "O 2p": 1, "Si 3p": 1, "the rest": 93}}, "structure": {"cell": {"a": 12.019, "c": 5.495}, "sites": [["Na", "2a", 0, 0, 0], ["Na", "8g", 0.0885, 0.3947, 0.4839], ["Pr", "8g", 0.1177, 0.8155, 0.48], ["Si", "8g", 0.1008, 0.2478, 0.991], ["O", "8g", 0.0371, 0.2183, 0.7378], ["O", "8g", 0.0452, 0.1832, 0.22], ["O", "8g", 0.1052, 0.3825, 0.0333], ["O", "8g", 0.2018, 0.7715, 0.0493], ["F", "2b", 0, 0, 0.5]], "relaxed_in": "r²SCAN", "starting_structure": "a calculated one from the Materials Project"}, "ground_state": {"method": "r²SCAN", "program": "our DFT code", "energy_above_hull_meV_per_atom": 0, "magnetic_order_without_4f_moments": "none"}, "notes_on_the_results": {"notes": ["The rest of the states lies in shells that aren't named, such as most elements' outer s, or in no orbital, as between the atoms. At the conduction-band bottom it is so large that the named shells are a poor description. Most metals' empty p shells aren't projected on, so their neighbours' counts and shares take in part of that weight."]}, "run_times": {"this_property": ["Our DFT code, r²SCAN single point with density of states (30 atoms, 5×5×5 k-mesh, 11×11×11 k-mesh for the density of states): 2.1 min on 16 vCPUs (AMD EPYC)."]}}